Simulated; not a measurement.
{"formula": "Ag6AuGe", "space_group": "Amm2", "property": "optical response and colour of a metal", "method": {"name": "r²SCAN", "program": "dft", "known_error": "In our tests on 21 metals, its reflectance near 633 nm missed the measured one by 4 percentage points in the median, but by 19 to 28 in copper, TiN and AuAl₂, and in an earlier test by 38 in VN."}, "notes": ["The spectrum is that of independent particles, without local fields or spin–orbit coupling. The free electrons' damping isn't calculated, but taken as 0.1 eV. The transitions between bands are smeared by 0.1 eV, and their lifetimes, which would smooth peaks and dips, are left out.", "A reflectance is a flat surface's at normal incidence, and the colour is that of its mirror reflection in daylight. They and ε are means over polarisations. The film is free-standing and has that mean ε, and the sunlight is AM1.5G. The sphere is far smaller than the wavelength, and a value for a range is a mean over photon energy.", "r²SCAN puts the filled d bands of Ag too high, so any transitions from them begin too low, in a true metal by some tenths of an eV.", "The lowest plasmon is taken as the first energy at which ε₁ rises through zero with an ε₂ under 2, or under 5 if that zero is sharp."], "structure": {"cell": {"a": 4.755, "b": 5.787, "c": 10.07}, "sites": [["Ag", "2a", 0, 0, 0], ["Ag", "2b", 0.5, 0, 0.1639], ["Ag", "4d", 0, 0.2481, 0.2516], ["Ag", "4e", 0.5, 0.2497, 0.9136], ["Au", "2a", 0, 0, 0.5034], ["Ge", "2b", 0.5, 0, 0.6636]], "relaxed_in": "r²SCAN", "starting_structure": "a calculated one from the Alexandria database"}, "values": {"unscreened_plasma_energy_of_free_electrons_eV": 5.6, "least_unscreened_plasma_energy_over_polarisations_eV": 4.99, "polarisation_of_plasmon_and_onset": "along a", "lowest_plasmon_eV": null, "interband_onset_eV": null, "reflectance_percent": {"450 nm": 70, "550 nm": 73, "633 nm": 76, "650 nm": 77}, "permittivity_at_633_nm": {"ε1": -17, "ε2": 14}, "interband_ε2": {"0.5 eV": 135, "0.75 eV": 91, "1 eV": 51, "1.25 eV": 36, "1.5 eV": 26, "2 eV": 13, "3 eV": 5.2, "5 eV": 4.7}, "plasmonic_quality_−ε1/ε2_at_633_nm": 1.2, "colour_CIELAB": {"L*": 89, "a*": 0, "b*": 3, "C*": 3}, "sunlight_absorbed_by_an_opaque_piece_percent": 23, "daylight_through_a_10_nm_film_percent": 28, "width_of_hyperbolic_range_eV": 0.0, "absorption_of_a_small_sphere_in_water_um2_per_um3": {"400 to 700 nm": 19, "700 to 1350 nm": 2.6}, "mean_interband_ε2_from_800_to_2500_nm": 63}, "ground_state": {"method": "r²SCAN", "program": "dft", "energy_above_hull_meV_per_atom": 74, "magnetic_order": "none"}, "notes_on_the_results": {"notes": ["The free electrons' plasma energy is 5.60 eV (6.4 along a, 5.3 along b and 5.0 along c). The plasmon is given for light polarised along a, where the crystal conducts best. That polarisation's ε₁ first rises through zero at 7.30 eV, but with an ε₂ of 2.5 that is too damped to count as a plasmon. With such a loss a zero counts only if its width is under a fifth of its energy, and this one's width is 4.91 eV. That polarisation has no plasmon up to 23 eV.", "Up to 8 eV, the mean ε₂ of the transitions between bands has a local peak of 135 at 0.5 eV. For light polarised along a, the ε₂ of the transitions between bands is already over 1 at 0.3 eV, the lowest energy that is looked at, so no onset is given.", "At 633 nm, depending on the polarisation, it reflects 78% along a, 76% along b and 75% along c, a contrast of 4 points by the unrounded values.", "The absorption of a small sphere of it in water has no strong, clear peak between 0.5 and 5 eV, but rises to 94 μm² per μm³ by 5 eV. The sphere's plasmon needs ε₁ near −3.5 and a small ε₂.", "From 7.50 eV to 7.96 eV, ε₁ is negative for one polarisation and positive for another, and that is the widest of several such stretches. But to count as hyperbolic it has to be larger in size than ε₂ in both, and no such range is 0.05 eV wide. Within that stretch it comes nearest at 7.68 eV, where ε is −0.14 + 2.5i along a, 0.20 + 2.3i along b and 0.04 + 2.3i along c."]}, "run_times": {"this_property": ["r²SCAN single point with independent-particle optics (8 atoms, 480 k-points, 240-point k-mesh for the optics, 117 bands, k·p interpolation between the k-points): 91 s on 4 vCPUs (AMD EPYC)."]}}